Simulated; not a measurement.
{"formula": "Ta2Nb5Ga", "space_group": "I4/mmm", "property": "orbital make-up of the electronic states", "method": {"name": "r²SCAN, with Löwdin's projections of the states", "program": "our DFT code", "known_error": "In our tests on 61 crystals, our DFT code and VASP agreed within 0.05 eV on a centre and 1 point on a share nine times in ten, but another choice of orbitals often changes a share by 10 to 60% of itself, and typically moves a centre by 0.1 eV, or by 0.3 for an early metal's d and 0.7 for a metal's p."}, "notes": ["Our DFT code projects the states on free atoms' orbitals, made orthogonal by Löwdin's method, and our own script averages over energy, so counts and shares are approximate.", "A shell's centre is the mean energy of the middle 80% of its filled states, over all its element's atoms, and its marks are the means around their 10% and 90% points. Its count includes its share of the bonds, so a formally empty shell has one too.", "Energies are from the Fermi level, and states are counted down to −17 eV. A shell may have gaps between its marks, so its centre is a mean and needn't be a level. Weight in a distant band can pull a mark far out, and the centre too.", "Densities of states are of both spins, and are converged to about 5%, except beside narrow peaks and in dips. Those at the Fermi level are averaged over about 0.1 eV, so beside a steep edge they take in its tail.", "The rest of the states lies in shells that aren't named, such as most elements' outer s, or in no orbital, as between the atoms. Most metals' empty p shells aren't projected on, so their neighbours' counts and shares take in part of that weight.", "These states are calculated without spin–orbit coupling, which would split Ta 5d."], "structure": {"cell": {"a": 4.642, "c": 13.194}, "sites": [["Ta", "4e", 0, 0, 0.2477], ["Nb", "2a", 0, 0, 0], ["Nb", "8g", 0, 0.5, 0.1254], ["Ga", "2b", 0, 0, 0.5]], "relaxed_in": "r²SCAN", "starting_structure": "a calculated one from the Alexandria database"}, "values": {"filled_shells": {"Ta 5d": {"electrons_per_atom": 3.9, "centre_eV": -1.82, "lower_mark_eV": -3.6, "upper_mark_eV": -0.4}, "Nb 4d": {"electrons_per_atom": 4.3, "centre_eV": -1.81, "lower_mark_eV": -3.8, "upper_mark_eV": -0.4}, "Ga 4s": {"electrons_per_atom": 1.1, "centre_eV": -7.03, "lower_mark_eV": -7.8, "upper_mark_eV": -3.5}, "Ga 4p": {"electrons_per_atom": 2.4, "centre_eV": -2.67, "lower_mark_eV": -4.4, "upper_mark_eV": -0.6}}, "states_at_the_fermi_level_per_eV_per_atom": 1.18, "mean_states_per_eV_per_atom_in_ranges_from_the_fermi_level": {"−1.5 to 0 eV": 1.2, "−0.3 to 0 eV": 1.18, "0 to 0.3 eV": 1.01, "0 to 1.5 eV": 0.73}, "shares_at_the_fermi_level_percent": {"Nb 4d": 63, "Ta 5d": 21, "Ga 4p": 4, "Ga 4s": 1, "the rest": 11}, "states_at_the_fermi_level_per_eV_per_atom_of_its_element": {"Ta 5d": 0.97, "Nb 4d": 1.19, "Ga 4s": 0.094, "Ga 4p": 0.39}}, "ground_state": {"method": "r²SCAN", "program": "our DFT code", "energy_above_hull_meV_per_atom": 92, "magnetic_order": "none"}, "notes_on_the_results": {"notes": ["Within 1.5 eV of the Fermi level the density of states, per eV and atom and averaged over about 0.1 eV, is highest (1.55) at −0.95 eV. It stays above half of that from −2.53 to +0.38 eV, which reaches beyond those 1.5 eV. Within 1.5 eV of the Fermi level it is lowest (0.50) at +0.60 eV."]}, "run_times": {"this_property": ["Our DFT code, r²SCAN single point with density of states (8 atoms, 8×8×8 k-mesh, 15×15×15 k-mesh for the density of states): 31 s on 16 vCPUs (Intel Xeon)."]}}